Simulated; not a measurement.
{"formula": "BaPtSi", "space_group": "P2_13", "property": "electric field gradients and quadrupole couplings", "method": {"name": "r²SCAN", "program": "dft", "known_error": "In our tests on 74 crystals, 83 quadrupole couplings of various elements lay typically 10% from the measured ones, and within 25% four times in five, though small ones can be far off."}, "notes": ["The gradients are for atoms at rest. Vzz is the tensor's principal value of largest size. A coupling is the size of eQVzz/h, for the isotope's tabulated quadrupole moment Q (Stone, IAEA, INDC(NDS)-0833, 2021).", "Spin–orbit coupling is left out, which can move the gradients at and beside Pt. In our tests it moved some heavy elements' by next to nothing, and Bi's in Bi₂Se₃ by over half."], "caution": "Some of these results are doubtful; see the notes after them.", "structure": {"cell": {"a": 6.677}, "sites": [["Ba", "4a", 0.3635, 0.3635, 0.3635], ["Pt", "4a", 0.0945, 0.0945, 0.0945], ["Si", "4a", 0.6531, 0.6531, 0.6531]], "relaxed_in": "r²SCAN", "starting_structure": "a calculated one from the Materials Project"}, "values": {"sites": {"Ba": {"Vzz_1e21_V_per_m2": -6.11, "asymmetry": 0.0, "Vzz_axis": "along ⟨111⟩ (along its bonds to Pt and Si)", "isotope": "137Ba", "quadrupole_coupling_size_MHz": 34.9, "highest_NQR_line_MHz": 17.4}, "Pt": {"Vzz_1e21_V_per_m2": null}, "Si": {"Vzz_1e21_V_per_m2": 4.17, "asymmetry": 0.0}}}, "ground_state": {"method": "r²SCAN", "program": "dft", "energy_above_hull_meV_per_atom": 0, "magnetic_order": "none"}, "notes_on_the_results": {"notes": ["In 10²¹ V/m², Vzz comes out as +40.4 (asymmetry 0.00) at Pt. That isn't given as a value, since it's what is left of large parts that cancel, on which our codes have disagreed.", "At Si, a coarser mesh of k-points may change the gradient by up to a quarter, or by 0.04 × 10²¹ V/m² where it is small."]}, "run_times": {"this_property": ["r²SCAN single point with electric field gradients (12 atoms, 686 k-points): 16 s on 16 vCPUs (Intel Xeon).", "r²SCAN single point with electric field gradients (12 atoms, 432 k-points): 16 s on 4 vCPUs (AMD EPYC).", "Together these used 5.3 vCPU-minutes."]}}